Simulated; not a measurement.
{"formula": "Ba2IrO6", "space_group": "P6_3mc", "property": "orbital make-up of the electronic states", "method": {"name": "r²SCAN, with Löwdin's projections of the states", "program": "our DFT code", "known_error": "In our tests on 61 crystals, our DFT code and VASP agreed within 0.05 eV on a centre and 1 point on a share nine times in ten, but another choice of orbitals often changes a share by 10 to 60% of itself, and typically moves a centre by 0.1 eV, or by 0.3 for an early metal's d and 0.7 for a metal's p."}, "notes": ["Our DFT code projects the states on free atoms' orbitals, made orthogonal by Löwdin's method, and our own script averages over energy, so counts and shares are approximate.", "A shell's centre is the mean energy of the middle 80% of its filled states, over all its element's atoms, and its marks are the means around their 10% and 90% points. Its count includes its share of the bonds, so a formally empty shell has one too.", "What a shell has below the lowest energy that is counted, as in the 2s bands of N, O and F, is left out, so its count can be short.", "Energies are from the Fermi level, and states are counted down to −12 eV, or −17 for Ba 5p. A shell may have gaps between its marks, so its centre is a mean and needn't be a level. Weight in a distant band can pull a mark far out, and the centre too.", "Densities of states are of both spins, and are converged to about 5%, except beside narrow peaks and in dips. Those at the Fermi level are averaged over about 0.1 eV, so beside a steep edge they take in its tail.", "The rest of the states lies in shells that aren't named, such as most elements' outer s, or in no orbital, as between the atoms. Most metals' empty p shells aren't projected on, so their neighbours' counts and shares take in part of that weight.", "The empty d shell of Ba is projected on for the shares, and not for the counts.", "The d shell of Ba is wide enough to take in part of the neighbours' states, so its weight at the Fermi level can be too high.", "These states are calculated without spin–orbit coupling, which would split Ba 5p and Ir 5d.", "The remaining notes are on the crystal's structure and ground state.", "Without a U, r²SCAN can turn an insulating oxide or halide with moments into a metal.", "The magnetic orders were compared without spin–orbit coupling, which is strong on Ir, and can change which is lowest.", "r²SCAN can give a metal moments that are too large, or that the real one lacks, and can choose the wrong order."], "caution": "The crystal's structure or ground state is in some doubt; see the notes after the results.", "structure": {"cell": {"a": 5.732, "c": 9.283}, "sites": [["Ba", "2a", 0, 0, 0], ["Ba", "2b", "1/3", "2/3", 0.2349], ["Ir", "2b", "1/3", "2/3", 0.8495], ["O", "6c", 0.1762, 0.8238, 0.7397], ["O", "6c", 0.4856, 0.5144, 0.9686]], "relaxed_in": "r²SCAN", "starting_structure": "a calculated one from the Alexandria database"}, "values": {"filled_shells": {"Ba 5p": {"electrons_per_atom": 5.9, "centre_eV": -11.12, "lower_mark_eV": -11.4, "upper_mark_eV": -10.0}, "Ir 5d": {"electrons_per_atom": 5.7, "centre_eV": -6.5, "lower_mark_eV": -6.9, "upper_mark_eV": -4.1}, "O 2p": {"electrons_per_atom": 4.9, "centre_eV": -2.71, "lower_mark_eV": -6.4, "upper_mark_eV": -1.1}}, "states_at_the_fermi_level_per_eV_per_atom": 0.38, "mean_states_per_eV_per_atom_in_ranges_from_the_fermi_level": {"−1.5 to 0 eV": 0.58, "−0.3 to 0 eV": 0.34, "0 to 0.3 eV": 0.96, "0 to 1.5 eV": 0.37}, "shares_at_the_fermi_level_percent": {"O 2p": 58, "Ir 5d": 34, "Ba 5d": 4, "the rest": 3}, "states_at_the_fermi_level_per_eV_per_atom_of_its_element": {"Ba 5d": 0.075, "Ir 5d": 1.14, "O 2p": 0.33}}, "ground_state": {"method": "r²SCAN", "program": "our DFT code", "energy_above_hull_meV_per_atom": 73, "magnetic_order": "ferromagnetic"}, "notes_on_the_results": {"notes": ["Within 1.5 eV of the Fermi level the density of states, per eV and atom and averaged over about 0.1 eV, is highest (1.42) at the lower end of that range. Within 1.5 eV of the Fermi level it is lowest (0.000) at the upper end of that range.", "The remaining notes are on the crystal's structure and ground state.", "The Ir ions lie on a symmetry axis and, by a rough count from the net moment, may have their d level partly filled. Uniform strains that split it led to no clearly lower state, but no run started from a Jahn–Teller distortion that alternates from ion to ion. So r²SCAN could have missed a gap that needs such a distortion, or an order of the orbitals or charges.", "Spin–orbit coupling takes the ground state's density of states at the Fermi level from 0.38 to 0.60 per eV per atom. So large a change may come from a sharp peak, and is then unreliable."]}, "run_times": {"this_property": ["Our DFT code, r²SCAN single point with density of states, 2 runs (18 atoms, 196 k-points, 1,183-point k-mesh for the density of states, spin-polarised): 50 to 68 s each on 16 vCPUs (AMD EPYC).", "Of these, the runs added for the analysis of the shells (methods run: r²SCAN) used 18 vCPU-minutes.", "Of these, the runs added for the analysis of the Fermi level (methods run: r²SCAN) used 13 vCPU-minutes.", "A calculation may also rest on runs that weren't added for it."]}}